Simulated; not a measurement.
{"formula": "CsKO", "space_group": "R3m", "property": "band gap", "method": {"name": "HSE06, without phonons or spin–orbit coupling, but for the values that name the coupling", "program": "dft", "known_error": "In our tests on 150 semiconductors to which it gave 1 to 4 eV, HSE06 missed the measured gap by 0.3 eV on average, and was up to about 1 eV too narrow in ionic ones."}, "notes": ["HSE06's band edges were sought on its k-mesh, at points where the ground state's bands lie at or near their edges, and where its own levels pointed to a narrower gap. So a place that symmetry doesn't fix is usually taken from those bands, and is only rough.", "Coordinates of k are in the reciprocal axes of the conventional cell."], "caution": "The crystal's structure or ground state is in some doubt; see the notes after the results.", "values": {"band_gap_eV": 2.55, "gap_type": "indirect", "valence_top_at": "near k = (0.25, 0.38, 1)", "conduction_bottom_at": "Γ", "least_direct_gap_eV": 3.13, "least_direct_gap_at": "Γ", "band_gap_with_spin_orbit_eV": 2.54}, "structure": {"cell": {"a": 4.223, "c": 15.667}, "sites": [["Cs", "3a", 0, 0, 0], ["K", "3a", 0, 0, 0.4918], ["O", "3a", 0, 0, 0.7614]], "relaxed_in": "r²SCAN+rVV10", "starting_structure": "a calculated one from the Open Quantum Materials Database"}, "ground_state": {"method": "r²SCAN+rVV10", "program": "dft", "energy_above_hull_meV_per_atom": 46, "band_gap_eV": 1.73, "magnetic_order": "none"}, "notes_on_the_results": {"notes": ["The gap with spin–orbit coupling is HSE06's, less the 0.01 eV that the coupling takes from the gap in r²SCAN on this structure.", "The remaining notes are on the crystal's structure and ground state.", "The crystal's strongest bonds, judged by their lengths, formed layers before its relaxation, and now form a three-dimensional network.", "An estimate puts this formula's other structure higher. It rests on a stored DFT result in the DFT code's r²SCAN, shifted by a fit to the scale of the DFT code's r²SCAN+rVV10. Only the shift depends on a structure that a learned potential relaxed."]}, "run_times": {"this_property": ["HSE06 single point (3 atoms, 128 k-points): 11 s on 16 vCPUs (Intel Xeon).", "r²SCAN single point, 2 runs (3 atoms): 6 s (128 k-points) and 8 s (675 k-points) on 4 vCPUs (Intel Xeon).", "r²SCAN single point with band energies, 2 runs (3 atoms, 128 k-points): 6 s (bands at 11 k-points) and 8 s (bands at 90 k-points) on 4 vCPUs (Intel Xeon).", "r²SCAN+SOC single point with band energies (3 atoms, 128 k-points, with a search for the band edges over many further k-points): 17 s on 4 vCPUs (Intel Xeon).", "Together these used 5.9 vCPU-minutes.", "Of these, the runs added for a study of the band edges with spin–orbit coupling (methods run: r²SCAN, r²SCAN+SOC) used 3.0 vCPU-minutes.", "A calculation may also rest on runs that weren't added for it."]}}